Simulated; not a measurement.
{"formula": "Zr2Co2Pt", "space_group": "P4/mbm", "property": "magnetocrystalline anisotropy and orbital moments", "method": {"name": "r²SCAN with spin–orbit coupling, in the projected form, by second variation, summed by tetrahedra, without the spins' canting", "program": "dft", "known_error": "On 20 ferromagnetic metals in our tests, given their measured structures and orders, it had the measured easy direction for 16 and the anisotropy constant within a factor of two for 10, but another order can reverse its sign. r²SCAN has no unique form for spins that can tilt. On 60 random magnets with small cells, in the DFT code but with smearing, older PAW data and coarser k-meshes, the spin–orbit part in its multicollinear form, which we trust less, differed from the projected form's by a median of 21%, and had the other sign for 6."}, "notes": ["With so heavy an element, second variation can be a third off a self-consistent result.", "The anisotropy is for 0 K, and includes the dipolar energy. We haven't tested the orbital moments against measurements.", "The remaining notes are on the crystal's structure and ground state.", "r²SCAN puts the magnetic metals Cr, Fe and Co too low in energy beside many of their compounds, so one that has been made can seem unstable, most of all where that element is among its competing phases.", "r²SCAN can give a metal moments that are too large, or that the real one lacks, and can choose the wrong order."], "values": {"anisotropy_constant_MJ_per_m3": -1.01, "anisotropy_energy_meV_per_magnetic_atom": -0.25, "easy_plane_at_right_angles_to": "c", "direction_is_clear_of_the_k_point_error": true, "field_that_turns_it_out_of_the_plane_T": 12, "spin_magnetisation_T": 0.22, "orbital_moments_μB": {"spins along c": {"Zr": -0.014, "Co": 0.048}, "spins along a": {"Zr": -0.005, "Co": 0.054}}}, "structure": {"cell": {"a": 6.87, "c": 3.357}, "sites": [["Zr", "4g", 0.1818, 0.6818, 0], ["Co", "4h", 0.3807, 0.8807, 0.5], ["Pt", "2b", 0, 0, 0.5]], "relaxed_in": "r²SCAN", "starting_structure": "a calculated one from the Open Quantum Materials Database"}, "ground_state": {"method": "r²SCAN", "program": "dft", "energy_above_hull_meV_per_atom": 105, "magnetic_order": "ferromagnetic"}, "notes_on_the_results": {"notes": ["Spin–orbit coupling is added to the collinear state by second variation. In r²SCAN the spin moments within atomic spheres are Zr −0.16, Co 1.13 μB.", "The spins lie in the plane at right angles to c. Along c they cost 0.249 meV per magnetic atom more, so K = −1.01 MJ/m³, to within about 0.11 from the k-points and how they are summed.", "In meV per magnetic atom, the energy along a less that along c is made of −0.285 from spin–orbit coupling in second variation with smearing, +0.040 from removing the smearing and −0.004 from the dipolar fields between the atoms (without a sample's shape). Half the change in each element's spin–orbit energy is Zr −0.111, Co −0.082, Pt −0.071. That splits what two elements cause together equally between them, and would add up to the first part if second order were exact.", "Orbital moments are means over a site's atoms, projected on orthogonalised (Löwdin) atomic orbitals, in second variation, and positive where parallel to the atom's spin.", "As a magnet it has no easy axis, and so no magnetic hardness.", "The dipolar part is summed over the spin density of the run without spin–orbit coupling. It leaves out each atom's field on itself, taking an atom to be all the points that lie nearest to it. With touching spheres as the atoms, it would be −0.007 meV per magnetic atom, in place of −0.004.", "In its projected form, r²SCAN sees the spin density only along the direction that is being tested, so a tilt of the spins away from that direction has no exchange field. Symmetry lets the spins cant when they lie along some of these directions. The projected form leaves out the energy of that canting, which can exceed the whole anisotropy, and reverse its sign.", "The finest k-mesh has 6,912 points. The directions' energies are summed on it by tetrahedra, which have no smearing but converge more slowly with the k-mesh. The density, the spin and orbital moments and the elements' shares have a Gaussian smearing of 0.1 eV. The PAW data and the cutoff, of 627 eV, are the defaults of the DFT code."]}, "run_times": {"this_property": ["r²SCAN single point (10 atoms, 256 k-points, spin-polarised): 47 s on 4 vCPUs (Intel Xeon).", "NumPy and SciPy, dipolar sum over the spin density: 8 s on 4 vCPUs (Intel Xeon).", "r²SCAN single point with force-theorem magnetic anisotropy, continued from the converged state, 2 runs (10 atoms, 256 k-points, spin-polarised): 5.8 min (2,048-point k-mesh for the non-self-consistent bands) and 12 min (6,912-point k-mesh for the non-self-consistent bands) on 4 vCPUs (Intel Xeon).", "Together these used 75 vCPU-minutes."]}}